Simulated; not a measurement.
{"formula": "NiGe", "space_group": "P6_3/mmc", "property": "Bader charges", "method": {"name": "r²SCAN, with Bader's analysis of the density", "program": "our DFT code", "known_error": "In our tests on over 100 crystals, our DFT code's and VASP's mean charges of an element differed by 0.01 e in the median, and by about 0.3 e at most, in perchlorates, where our DFT code's match a calculation with all the electrons."}, "notes": ["A Bader charge is not an oxidation state: in a salt it's usually smaller, and in an alloy it also counts how the atoms share the space.", "Our own script averages the atoms' charges, and gives any maximum of the density on a bond between two like atoms of a non-metal or metalloid to those atoms.", "Electrons between the atoms, as in an electride, count as an atom's unless the density has a maximum there."], "values": {"mean_charges_e": {"Ni": -0.21, "Ge": 0.21}, "mean_basin_volumes_Å3": {"Ni": 12.1, "Ge": 15.4}}, "structure": {"cell": {"a": 3.609, "c": 4.879}, "sites": [["Ni", "2a", 0, 0, 0], ["Ge", "2c", "1/3", "2/3", 0.25]], "relaxed_in": "r²SCAN", "starting_structure": "a calculated one from the Alexandria database"}, "ground_state": {"method": "r²SCAN", "program": "our DFT code", "energy_above_hull_meV_per_atom": 28, "magnetic_order": "none"}, "notes_on_the_results": {"notes": ["The remaining notes are on the crystal's structure and ground state.", "The crystal lies 28 meV per atom above another structure of this formula, a measured one (COD 9008935) in space group Pnma."]}, "run_times": {"this_property": ["Our DFT code, r²SCAN single point with Bader charges (4 atoms, 4,536 k-points): 17 s on 4 vCPUs (AMD EPYC)."]}}